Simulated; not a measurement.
{"formula": "GdBiV2O8", "space_group": "I-4m2", "property": "magnetocrystalline anisotropy and orbital moments", "method": {"name": "r²SCAN with spin–orbit coupling, in the projected form, by second variation, and then self-consistently", "program": "dft", "known_error": "On insulators of Gd and Eu in our tests, the results that passed our checks missed the measured anisotropy by up to 0.4 meV for each such atom. r²SCAN has no unique form for spins that can tilt. On 60 random magnets with small cells, in the DFT code but with older PAW data and coarser k-meshes, the spin–orbit part in its multicollinear form, which we trust less, differed from the projected form's by a median of 21%, and had the other sign for 6."}, "notes": ["These values belong to the calculated collinear order, which may well not be the real one, and another order would have others.", "A half-filled f shell has next to no orbital moment, so its own anisotropy is small. In our tests on gadolinium and on compounds of it and of europium, the results that passed our checks missed the measured anisotropy by up to 0.4 meV for each such atom in insulators, in r²SCAN, and by up to 1.8 in metals, in PBEsol.", "The anisotropy is for 0 K, and includes the dipolar energy. We haven't tested the orbital moments against measurements.", "The remaining notes are on the crystal's structure and ground state.", "r²SCAN can choose the wrong magnetic order, or give one to a crystal that really has none."], "caution": "Some of these results are doubtful; see the notes after them.", "values": {"anisotropy_constant_MJ_per_m3": 0.15, "anisotropy_energy_meV_per_magnetic_atom": 0.16, "easy_axis": "c", "direction_is_clear_of_the_known_error": false, "spin_magnetisation_T": 0.48, "orbital_moments_μB": {"spins along c": {"Gd": 0.014}, "spins along a": {"Gd": 0.014}}}, "structure": {"cell": {"a": 7.261, "c": 6.39}, "sites": [["Gd", "2a", 0, 0, 0], ["Bi", "2c", 0, 0.5, 0.25], ["V", "2b", 0, 0, 0.5], ["V", "2d", 0, 0.5, 0.75], ["O", "8i", 0.1798, 0, 0.6726], ["O", "8i", 0.3168, 0, 0.0811]], "relaxed_in": "r²SCAN", "starting_structure": "a calculated one, made by putting other elements into a structure from the Materials Project or the Crystallography Open Database and relaxing it with the learned potential PET-OMat"}, "ground_state": {"method": "r²SCAN", "program": "dft", "energy_above_hull_meV_per_atom": 2, "magnetic_order": "ferromagnetic", "kind_of_order_is_decided_in_this_method": false}, "notes_on_the_results": {"notes": ["Spin–orbit coupling is added to the collinear state by second variation, and then self-consistently. In r²SCAN the spin moments within atomic spheres are Gd 6.88 μB. Without spin–orbit coupling, and on a rough k-mesh, the gap is about 3.1 eV. With the coupling, the narrowest in the self-consistent runs is 3.06 eV.", "The easy axis comes out as c. Spins at right angles to it, along a, cost 0.156 meV per magnetic atom more, so K = 0.148 MJ/m³. K is less than semilocal functionals can miss by for half-filled f shells, so which direction is easier isn't settled.", "In meV per magnetic atom, the energy along a less that along c is made of +0.159 from spin–orbit coupling in second variation, −0.004 from making it self-consistent and +0.001 from the dipolar fields between the atoms (without a sample's shape). Half the change in each element's spin–orbit energy is Gd +0.110, Bi +0.044, V +0.004, O −0.001. That splits what two elements cause together equally between them, and would add up to the first part if second order were exact.", "Orbital moments are means over a site's atoms, projected on orthogonalised (Löwdin) atomic orbitals, in second variation, and positive where parallel to the atom's spin.", "The anisotropy field 2|K|/M would be 0.77 T and the hardness 0.89, but no field, magnetic hardness or energy product is given as a value, since K's sign isn't settled.", "The dipolar part is summed over the spin density of the run without spin–orbit coupling. It leaves out each atom's field on itself, taking an atom to be all the points that lie nearest to it. With touching spheres as the atoms, it would be +0.002 meV per magnetic atom, in place of +0.001.", "In its projected form, r²SCAN sees the spin density only along the direction that is being tested, so a tilt of the spins away from that direction has no exchange field.", "The finest k-mesh has 512 points, with a smearing of 0.05 eV. The directions are compared by their free energies at that smearing. The PAW data and the cutoff, of 594 eV, are the defaults of the DFT code.", "The remaining notes are on the crystal's structure and ground state.", "The magnetic order is undecided, since the lowest states are too close to rank with confidence.", "Without spin–orbit coupling, a wide gap in r²SCAN of an oxide of Bi is typically within about 10% of the measured edge of absorption."]}, "run_times": {"this_property": ["r²SCAN single point (12 atoms, 4×4×4 k-mesh, spin-polarised): 12 s on 8 vCPUs (Intel Xeon).", "NumPy and SciPy, dipolar sum over the spin density: 6 s on 8 vCPUs (Intel Xeon).", "r²SCAN single point with force-theorem magnetic anisotropy, continued from the converged state (12 atoms, 4×4×4 k-mesh, 8×8×8 k-mesh for the non-self-consistent bands, spin-polarised): 64 s on 8 vCPUs (Intel Xeon).", "r²SCAN+SOC single point, 2 runs (12 atoms, 8×8×8 k-mesh, non-collinear): 79 s to 1.9 min each on 8 vCPUs (Intel Xeon).", "Together these used 37 vCPU-minutes."]}}